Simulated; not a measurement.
{"formula": "Y3Mg2Zn", "space_group": "P4/mmm", "property": "relaxed structure and formation energy", "method": {"name": "r²SCAN", "program": "dft", "known_error": "On alloys and other crystals with few anions or none in our tests, it missed measured formation enthalpies by 0.05 eV per atom and volumes by 1.5% on average. Its competing phases and elements may have used any of our builds. Put on one zero, their energies agreed within 0.13 meV per atom in nine of ten, but about one magnetic run in fifty ended in another state."}, "notes": ["A learned potential took the relaxation's first steps, and DFT finished it. No distortion of lower symmetry was looked for, except any that an order of spins or orbitals brings, so the crystal may be unstable against one.", "The hull is built from a list of measured and predicted phases of these elements, in the same method. Most of those were relaxed by a learned potential and then loosely by DFT, which in a few left the potential's cell as it was.", "In our tests the cohesive energies of 22 transition metals missed by 0.4 eV per atom on average, and a compound carries its elements' errors in proportion.", "The states at the Fermi level are averaged over about 0.1 eV.", "A label such as Y1 counts that element's sites, in the structure's order.", "The formation energy is relative to hcp Y (ferromagnetic in r²SCAN, unlike the real metal; the moments lower that metal by about 40 meV per Y atom), hcp Mg and hcp Zn.", "Our list of phases has no other structure of this formula, so none was compared."], "caution": "Some of these results are doubtful; see the notes after them.", "structure": {"cell": {"a": 3.671, "c": 11.553}, "sites": [["Y", "1a", 0, 0, 0], ["Y", "2g", 0, 0, 0.3532], ["Mg", "2h", 0.5, 0.5, 0.1734], ["Zn", "1d", 0.5, 0.5, 0.5]], "relaxed_in": "r²SCAN", "before_relaxation": {"source": "a calculated one from the Alexandria database", "space_group": "P4/mmm", "cell": {"a": 3.675, "c": 11.508}, "sites": [["Y", "1a", 0, 0, 0], ["Y", "2g", 0, 0, 0.351], ["Mg", "2h", 0.5, 0.5, 0.1727], ["Zn", "1d", 0.5, 0.5, 0.5]]}}, "values": {"formation_energy_eV_per_atom": -0.198, "energy_above_hull_meV_per_atom": 6, "cohesive_energy_eV_per_atom": 3.07, "band_gap_eV": 0.0, "states_at_fermi_level_per_eV_per_atom": 0.81, "unenhanced_sommerfeld_coefficient_mJ_per_K2_per_mol_of_atoms": 1.91, "density_g_per_cm3": 4.06, "volume_Å3_per_atom": 25.95, "magnetic_order": "ferromagnetic", "kind_of_order_is_decided_in_this_method": false, "net_moment_μB_per_formula_unit": 0.27, "dimensions_of_bonding": 3, "is_polar": false, "nearest_neighbours_Å": {"Y–Zn": 3.1, "Y–Mg": 3.28}, "neighbours": {"Y1": "8 Mg at 3.28 Å and 4 Y at 3.67 Å", "Y2": "4 Zn at 3.10 Å, 4 Mg at 3.32 Å and 5 Y (1 at 3.39 and 4 at 3.67 Å)", "Mg": "8 Y (4 at 3.28 and 4 at 3.32 Å) and 4 Mg at 3.67 Å", "Zn": "8 Y at 3.10 Å [cube]"}, "shortest_distances_of_other_pairs_Å": {"Zn–Zn": 3.67, "Mg–Zn": 3.77}, "lowest_mixture_of_other_formulas": [{"formula": "YMg", "space_group": "Pm-3m", "share_of_atoms": 0.5, "formation_energy_eV_per_atom": -0.112, "structure_is_from": "the Materials Project"}, {"formula": "Y2Zn", "space_group": "Pnma", "share_of_atoms": 0.25, "formation_energy_eV_per_atom": -0.273, "structure_is_from": "OQMD"}, {"formula": "YMgZn", "space_group": "P-62m", "share_of_atoms": 0.25, "formation_energy_eV_per_atom": -0.317, "structure_is_from": "the Materials Project"}], "energy_above_that_mixture_meV_per_atom": 6}, "notes_on_the_results": {"notes": ["A rougher run with slight opposed spins ended close enough in energy to parallel spins that those may not be the lowest, so the kind of order isn't decided.", "The relaxed crystal is itself among the listed phases, one from Alexandria.", "DFT often gives a metal weak moments that the real one lacks, so this one's may not be real."]}, "run_times": {"relaxation_and_ground_state": ["The learned potential PET-MAD, first guess at the structure, which DFT may not use (6 atoms): 8 s on 4 vCPUs (Intel Xeon).", "r²SCAN single point, 12 runs: from 7 s (6 atoms, 288 k-points, light settings) to 42 s (6 atoms, 588 k-points, spin-polarised) on 4 vCPUs (AMD EPYC), summing to 3.3 min.", "r²SCAN relaxation (6 atoms, 256 k-points, spin-polarised, 4 steps): 14 s on 16 vCPUs (AMD EPYC).", "r²SCAN single point with band energies (6 atoms, 588 k-points, bands at 149 k-points, spin-polarised): 20 s on 16 vCPUs (AMD EPYC).", "Together these used 23 vCPU-minutes."]}}